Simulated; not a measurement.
{"formula": "Cr5Si3", "space_group": "I4/mcm", "property": "relaxed structure and ground state", "method": {"name": "vdW-DF2", "program": "VASP 6.6.1", "in_general": "The crystal is relaxed with density functional theory in VASP, a plane-wave PAW code, using vdW-DF2, a nonlocal van der Waals functional, with spin. DFT starts from a learned potential's guess (PET-MAD or PET-OMat) where that lies near the starting structure, and from the starting structure too where the guess goes far. A few collinear magnetic orders are tried wherever a moment survives, and the relaxation keeps the starting symmetry unless such an order lowers it. All this is at 0 K, for perfectly ordered crystals, without zero-point energy, spin–orbit coupling or a Hubbard U. VASP gives the energies, forces and stresses, and our own optimiser moves the atoms and the cell, with the stress corrected for the finite cutoff."}, "values": {"volume_Å3_per_atom": 12.36, "density_g_per_cm3": 5.78, "formation_energy_eV_per_atom": -0.041, "band_gap_eV": 0.0, "magnetic_order": "none"}, "structure": {"cell": {"a": 9.211, "c": 4.66}, "sites": [["Cr", "4b", 0, 0.5, 0.25], ["Cr", "16k", 0.077, 0.2284, 0], ["Si", "4a", 0, 0, 0.25], ["Si", "8h", 0.1665, 0.6665, 0]], "relaxed_in": "vdW-DF2", "starting_structure": "a measured one from the Crystallography Open Database", "before_relaxation": {"space_group": "I4/mcm", "cell": {"a": 9.17, "c": 4.636}, "sites": [["Cr", "4b", 0, 0.5, 0.25], ["Cr", "16k", 0.075, 0.224, 0], ["Si", "4a", 0, 0, 0.25], ["Si", "8h", 0.165, 0.665, 0]]}}, "measured": ["Measured at an unlisted temperature: a = 9.170 Å and c = 4.636 Å (Dauben et al., Journal of Physical Chemistry 60, 443, 1956; COD 1527284). The relaxed volume is 1.4% larger. In the measured cell, the relaxed fractional coordinates put every atom within 0.05 Å of its measured place."], "notes_on_the_results": {"notes": ["Relaxed Cr₅Si₃: space group I4/mcm, 16 atoms in the primitive cell, 12.36 Å³ per atom, 5.78 g/cm³", "Neighbours: Cr1 has 10 Cr (2 at 2.33 and 8 at 2.85 Å) and 4 Si at 2.46 Å. Cr2 has 6 Si at 2.43 to 2.65 Å and 9 Cr at 2.53 to 3.14 Å. Si1 has 2 Si at 2.33 Å and 8 Cr at 2.51 Å. Si2 has 10 Cr at 2.43 to 2.65 Å.", "Formation energy: −0.041 eV per atom, from antiferromagnetic bcc Cr (space group Im-3m) and Si (space group Fd-3m).", "Magnetism: no moments.", "This is the lowest state found from 16 collinear starts. On the structure relaxed from parallel spins, rougher runs with fewer k-points give the states these energies in meV per magnetic atom, by the share of Cr2–Cr2 pairs that are opposed: no moments, 0; all at 2.73 Å (0.2 μB on Cr), +0.9. The atoms that count as magnetic here are 4/5 of the Cr.", "Band gap (vdW-DF2): none, so it is a metal. The density of states at the Fermi level, averaged over about 0.1 eV, is 0.96 per eV per atom."]}, "run_times": {"this_calculation": ["VASP, vdW-DF2 single point, 29 runs: from 75 s (16 atoms, 160 k-points, light settings) to 23 min (32 atoms, 80 k-points, spin-polarised, light settings) on 32 vCPUs, summing to 3.6 h.", "The learned potential PET-OMat, finite-difference Hessian to precondition DFT's relaxation, 5 runs (16 atoms): 7 to 13 s each on 4 vCPUs (AMD EPYC), summing to 55 s.", "VASP, vdW-DF2 relaxation, 5 runs (16 atoms): from 4.9 min (160 k-points, 4 steps) to 18 min (81 k-points, spin-polarised, 6 steps) on 32 vCPUs, summing to 65 min.", "VASP, vdW-DF2 single point with band energies (16 atoms, 320 k-points, bands at 82 k-points): 5.8 min on 32 vCPUs (Intel Xeon).", "Together these used 155 vCPU-hours."]}}